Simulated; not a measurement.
{"formula": "Li3YBi2S6", "space_group": "C2/m", "property": "effective masses", "method": {"name": "r²SCAN without spin–orbit coupling or phonons, as the bare bands' conductivity masses, averaged over each edge's carriers at 300 K", "program": "The DFT code and BoltzTraP2 26.3.1", "known_error": "Without spin–orbit coupling, masses in compounds of Tl, Pb, Bi, Po or At can be far off, and in our tests on two lead chalcogenides were about four times the measured ones or more."}, "notes": ["A carrier's mass is the harmonic mean over directions.", "The distance to the next band is the least at one k-point, among the states within 0.1 eV of the edge.", "Spin–orbit coupling on its heavy atoms can change the masses markedly.", "Coordinates of k are in the reciprocal axes of the conventional cell.", "The remaining notes are on the crystal's structure and ground state.", "Without spin–orbit coupling, the gap in r²SCAN of a compound of Pb, Bi or Po can be far wider than the real one, as it is in PbTe and Bi₂Te₃.", "With spin–orbit coupling a gap in r²SCAN is usually too narrow, so it needn't be nearer the real one than the gap without."], "caution": "Some of these results are doubtful; see the notes after them.", "structure": {"cell": {"a": 6.849, "b": 11.874, "c": 6.661, "beta": 110.05}, "sites": [["Li", "2a", 0, 0, 0], ["Li", "4g", 0, 0.324, 0], ["Y", "2d", 0, 0.5, 0.5], ["Bi", "4h", 0, 0.1656, 0.5], ["S", "4i", 0.2584, 0, 0.7556], ["S", "8j", 0.249, 0.337, 0.7572]], "relaxed_in": "r²SCAN", "starting_structure": "a calculated one from the Alexandria database"}, "values": {"electron_mass_mₑ": 0.52, "electron_masses_by_direction_mₑ": {"at 2° from a": 0.34, "along b": 0.37, "at 2° from the normal to the ab plane": 4.7}, "electron_density_of_states_mass_mₑ": 1.0, "effective_density_of_conduction_states_at_300_K_per_cm3": 2.5e+19, "conduction_bottom_at": "Γ", "distance_to_the_next_conduction_band_eV": 0.65, "hole_mass_mₑ": 0.49, "hole_masses_by_direction_mₑ": {"at 10° from a": 0.24, "at 10° from the normal to the ab plane": 0.92, "along b": 1.2}, "hole_density_of_states_mass_mₑ": 0.68, "effective_density_of_valence_states_at_300_K_per_cm3": 1.4e+19, "valence_top_at": "zone-boundary point k = (0, 1, 0)", "distance_to_the_next_valence_band_eV": 0.71}, "ground_state": {"method": "r²SCAN", "program": "dft", "energy_above_hull_meV_per_atom": 2, "magnetic_order": "none"}, "notes_on_the_results": {"notes": ["With spin–orbit coupling the conduction bottom is at a point near k = (0, 0, 0.17), so the electrons' masses may differ from these."]}, "run_times": {"this_property": ["r²SCAN single point with band energies, 5 runs (12 atoms, 36 k-points): from 8 s (bands at 260 k-points) to 16 s (bands at 320 k-points) on 16 vCPUs, summing to 52 s.", "r²SCAN single point with band energies (12 atoms, 36 k-points, bands at 1 k-point): 6 s on 4 vCPUs (AMD EPYC).", "BoltzTraP2, band interpolation and Boltzmann transport (12 atoms, 4 bands, 598 irreducible k-points): 6 s on 4 vCPUs (Intel Xeon).", "Together these used 15 vCPU-minutes."]}}